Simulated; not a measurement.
{"formula": "Ca3SiAs4", "space_group": "Pnma", "property": "orbital make-up of the electronic states", "method": {"name": "r²SCAN, with Löwdin's projections of the states", "program": "our DFT code", "known_error": "In our tests on 61 crystals, our DFT code and VASP agreed within 0.05 eV on a centre and 1 point on a share nine times in ten, but another choice of orbitals often changes a share by 10 to 60% of itself, and typically moves a centre by 0.1 eV, or by 0.3 for an early metal's d and 0.7 for a metal's p."}, "notes": ["Our DFT code projects the states on free atoms' orbitals, made orthogonal by Löwdin's method, and our own script averages over energy, so counts and shares are approximate.", "A shell's centre is the mean energy of the middle 80% of its filled states, over all its element's atoms, and its marks are the means around their 10% and 90% points. Its count includes its share of the bonds, so a formally empty shell has one too.", "Energies are from the valence-band top, and states are counted down to −17 eV. A shell may have gaps between its marks, so its centre is a mean and needn't be a level. Weight in a distant band can pull a mark far out, and the centre too.", "The shares of the highest filled and the lowest empty state are means over any states that are degenerate with them. Those within 0.3 eV can differ, since a flatter band nearby can outweigh that state.", "The rest of the states lies in shells that aren't named, such as most elements' outer s, or in no orbital, as between the atoms. Most metals' empty p shells aren't projected on, so their neighbours' counts and shares take in part of that weight.", "The empty d shell of Ca is projected on for the shares, and not for the counts.", "The d shell of Ca is wide enough to take in part of the neighbours' states, so its weight in the filled states can be too high.", "The remaining notes are on the crystal's structure and ground state.", "The gap in r²SCAN is typically 20 to 30% too narrow, by our tests."], "values": {"filled_shells": {"Si 3p": {"electrons_per_atom": 2.6, "centre_eV": null, "lower_mark_eV": null, "upper_mark_eV": -2.0}, "As 4s": {"electrons_per_atom": 1.7, "centre_eV": -10.31, "lower_mark_eV": -12.6, "upper_mark_eV": -4.9}, "As 4p": {"electrons_per_atom": 4.2, "centre_eV": -2.28, "lower_mark_eV": -5.3, "upper_mark_eV": -0.6}}, "shares_within_0.3_eV_of_the_valence_band_top_percent": {"As 4p": 76, "Ca 3d": 17, "Si 3p": 2, "As 4s": 1, "the rest": 4}, "shares_within_0.3_eV_of_the_conduction_band_bottom_percent": {"As 4p": 32, "Ca 3d": 30, "Si 3p": 9, "As 4s": 8, "the rest": 21}, "shares_of_the_highest_filled_state_percent": {"As 4p": 74, "Ca 3d": 19, "Si 3p": 3, "As 4s": 1, "the rest": 3}, "shares_of_the_lowest_empty_state_percent": {"Ca 3d": 49, "As 4p": 18, "Si 3p": 14, "As 4s": 4, "the rest": 14}}, "structure": {"cell": {"a": 8.023, "b": 10.215, "c": 9.441}, "sites": [["Ca", "4c", 0.1563, 0.25, 0.0838], ["Ca", "8d", 0.0435, 0.5519, 0.3092], ["Si", "4c", 0.2618, 0.25, 0.5445], ["As", "4c", 0.0314, 0.25, 0.3921], ["As", "4c", 0.1967, 0.25, 0.7789], ["As", "8d", 0.1386, 0.5445, 0.9581]], "relaxed_in": "r²SCAN", "starting_structure": "a calculated one from the Alexandria database"}, "ground_state": {"method": "r²SCAN", "program": "our DFT code", "energy_above_hull_meV_per_atom": 90, "magnetic_order": "none"}, "notes_on_the_results": {"notes": ["Part of Si 3p lies far down, among the s bands, which pull its lower mark down to −10.8 eV, and can pull its centre too, which comes out at −5.32 eV, so neither is given as a value."]}, "run_times": {"this_property": ["Our DFT code, r²SCAN single point with density of states, 2 runs (32 atoms, 3×3×3 k-mesh, 252-point k-mesh for the density of states): 2.6 to 4.0 min each on 16 vCPUs (Intel Xeon).", "Of these, the runs added for the analysis of the shells (methods run: r²SCAN) used 42 vCPU-minutes.", "Of these, the runs added for the analysis of the band edges (methods run: r²SCAN) used 63 vCPU-minutes.", "A calculation may also rest on runs that weren't added for it."]}}